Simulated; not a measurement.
{"molecule": "CF2", "what": "The cross section and rate for the ionisation of difluorocarbene by electrons, with its polarisability, in the gas", "formula": "CF2", "about": "Each species is calculated as one molecule in vacuum, in its lowest form found. Molecules are chosen to fill series, and some have never been made.", "series": ["The ions of (CF2)ₙ, from the carbene to the rings, in the gas", "The ions of MF2, in the gas", "The ions of CFX, in the gas", "The ions of CX2, in the gas", "The ions of CHₙF2, in the gas", "The ions of CH₂₋ₙFₙ, in the gas", "The ions of CFₙ, in the gas", "The ions of CF2Clₙ, in the gas", "The ions of CF₂₋ₙClₙ, in the gas", "The ions of CF2Brₙ, in the gas", "The ions of CF₂₋ₙBrₙ, in the gas", "The ions of CF2Iₙ, in the gas", "The ions of CF₂₋ₙIₙ, in the gas"], "method": {"structure": "The lowest form found of the neutral, a singlet, from starts that the learned potential OrbMol-v2 proposed. It was relaxed in ωB97X-D3(BJ), in PySCF.", "cross_section": "The binary-encounter-Bethe (BEB) model of Kim and Rudd (Phys. Rev. A 50, 3954), a formula with no fitted constant, on the binding and kinetic energies of Hartree–Fock orbitals from PySCF 2.15.1. Those are in def2-TZVP. The level with the largest share (100%) of the orbital that ωB97X-D3(BJ)'s ion lacks is moved to ωB97M-V's vertical ionisation energy, as is any that lies above that, and the others keep Hartree–Fock's energies, which are often too deep. The rates depend strongly on those levels, so they're rougher than the peak. It's the total over all the ions that a collision gives, but leaves out excitation followed by autoionisation. Orbitals of like energies are listed together.", "on_G₀W₀'s_levels": "The same sum, on ωB97X-D3(BJ)'s orbitals in that basis, with their binding energies from PySCF's G₀W₀ (density-fitted, by analytic continuation), and with no level moved. Each estimates a band of the photoelectron spectrum, without spin–orbit coupling, though beyond about 20 eV a real band often breaks up into satellites. Levels that DFT puts deeper than 40 eV only keep DFT's energies, and are marked so. A level's make-up is Löwdin's, in the free atoms' orbitals.", "dipole_and_polarisability": "ωB97M-V without its VV10 term, in PySCF, with all electrons in x2c-TZVPPall and diffuse functions. The polarisability is the electronic part alone, from the dipole in small static fields."}, "checks_against_measurements": ["On 13 measured peak cross sections of main-group molecules (etchants, CO2 and halides of Si, Ga, Ge and Sn), BEB on Hartree–Fock's levels is off by a mean of 1.54 Å² (20.6%), and it misses the limits that were set beforehand (20% in values, 50% in their differences, and 85% of those with the right sign). Its mean signed error is -9.8%, and its largest is 3.71 Å². Its differences between related molecules are 38% off, and 10 of the 11 that are clearly not zero have the right sign. On those 13, BEB on G₀W₀'s levels is off by 22.7%, and misses the limits too. On 7 more (alcohols, oxides of nitrogen and C2H2), which are too few to judge, the two are off by 12.5% and 20.6%, or 16.1% and 19.5% with a rough value for SiMe4.", "The rates, and the cross sections away from the peak, aren't checked.", "On 240 measured photoelectron bands up to 20 eV, of 50 small closed-shell molecules with no metal (matched in order), G₀W₀ is off by a mean of 0.24 eV (1.6%) and at most 1.0 eV, which passes the limit of 3% that was set beforehand. On 58 measured first bands of closed shells, many with heavy atoms, G₀W₀ is off by a mean of 0.15 eV (1.3%) and at most 0.5 eV, which passes the limit of 3% that was set beforehand. Radicals' aren't checked.", "On 16 measured polarisabilities (of hydrides, halides, three metallocenes and OsO4), ωB97M-V is off by a mean of 0.31 Å³ (3.6%), which passes the limit of 6% that was set beforehand, as do its trends. Its mean signed error is -2.2%, and its largest is 0.93 Å³. Its differences between related molecules are 11% off, and 23 of the 23 that are clearly not zero have the right sign."], "vertical_ionisation_energy_eV": {"ωB97M-V": 12.22, "PBE0-D3(BJ)": 12.01, "r²SCAN-D4": 11.82, "B2GP-PLYP-D3(BJ)": 12.11, "CCSD(T)": 12.25}, "Hartree–Fock_orbitals_[binding_eV,kinetic_eV,electrons]": [[13.0, 55.8, 2, "moved to the ionisation energy"], [18.9, 91.5, 4], [21.2, 74.5, 2], [21.8, 75.8, 2], [22.5, 81.6, 2], [26.2, 82.0, 2], [45.4, 107.0, 2], [47.6, 95.5, 2], [311.8, 436.7, 2], [717.8, 1013.4, 4]], "BEB_cross_section_Å²": {"15 eV": 0.164, "20 eV": 0.465, "30 eV": 1.42, "50 eV": 2.64, "70 eV": 3.19, "100 eV": 3.46, "200 eV": 3.21, "500 eV": 2.14, "1000 eV": 1.37}, "its_peak": {"eV": 116, "Å²": 3.48}, "BEB_rate_coefficient_for_Maxwellian_electrons_m³_per_s": {"kT = 2 eV": {"value": 2e-17, "with_the_methods'_highest_and_lowest_ionisation_energies": [2e-17, 2.6e-17]}, "kT = 3 eV": {"value": 2.2e-16, "with_the_methods'_highest_and_lowest_ionisation_energies": [2.2e-16, 2.6e-16]}, "kT = 5 eV": {"value": 2e-15, "with_the_methods'_highest_and_lowest_ionisation_energies": [1.9e-15, 2.2e-15]}, "kT = 10 eV": {"value": 1.4e-14, "with_the_methods'_highest_and_lowest_ionisation_energies": [1.4e-14, 1.5e-14]}}, "on_G₀W₀'s_levels": {"G₀W₀_levels_[binding_eV,kinetic_eV,electrons,make-up]": [[12.2, 59.5, 2, "42% C 2s, 31% C 2p"], [16.7, 96.4, 2, "99% F 2p"], [17.2, 90.3, 2, "100% F 2p"], [19.4, 73.2, 4, "81% F 2p"], [20.8, 83.8, 2, "81% F 2p"], [23.9, 85.3, 2, "65% F 2p"], [39.3, 108.0, 2, "83% F 2s"], [40.2, 94.8, 2, "72% F 2s", "DFT's"], [285.2, 435.9, 2, "100% C 1s", "DFT's"], [676.0, 1012.8, 4, "100% F 1s", "DFT's"]], "BEB_cross_section_Å²": {"15 eV": 0.161, "20 eV": 0.557, "30 eV": 1.72, "50 eV": 3.07, "70 eV": 3.65, "100 eV": 3.92, "200 eV": 3.59, "500 eV": 2.38, "1000 eV": 1.52}, "its_peak": {"eV": 112, "Å²": 3.93}, "BEB_rate_coefficient_for_Maxwellian_electrons_m³_per_s": {"kT = 2 eV": 2.1e-17, "kT = 3 eV": 2.5e-16, "kT = 5 eV": 2.3e-15, "kT = 10 eV": 1.7e-14}, "agreement": "Its first level, at 12.18 eV, is within 1% of ωB97M-V's vertical ionisation energy. Its peak is 13% above that on Hartree–Fock's levels, and its rate at kT = 3 eV is 12% above theirs."}, "in_ωB97M-V": {"dipole_moment_D": 0.57, "mean_polarisability_Å³": 2.49}, "atoms_in_ωB97X-D3(BJ)_Å": "C 0.000 0.000 0.000; F -1.224 -0.416 0.160; F 0.528 -0.845 -0.839", "run_times": ["ωB97X-D3(BJ) relaxations of a neutral species, with its vibrations, and its single points in four functionals and with spin–orbit coupling, and its ions at that structure, its Hartree–Fock orbitals and its dipole in small fields, in PySCF (3 atoms): 46 s on 4 vCPUs (AMD EPYC).", "ωB97X-D3(BJ) single points of a neutral and its cation, with the neutral's Hartree–Fock orbitals and G0W0 levels, in PySCF (3 atoms): 10 s on 4 vCPUs (AMD EPYC)."]}